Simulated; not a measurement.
{"formula": "Y3RuGe2", "space_group": "Pnma", "property": "Mössbauer parameters", "of": {"nucleus": "99Ru"}, "method": {"name": "r²SCAN", "program": "dft", "known_error": "In our tests its isomer shifts missed 11 measured ones by 0.06 mm/s on average, of a range of 1.9."}, "notes": ["The parameters are for atoms at rest. Velocities are for the γ ray of 89.4 keV. The coupling is eQVzz, for the excited level's tabulated quadrupole moment Q of +231 mb (Stone, IAEA, INDC(NDS)-0833, 2021).", "The isomer shift is against Ru metal, from the density at the nucleus by a straight line that is fitted to the measured shifts of 11 sites. Four of those are complex ions, which we calculated in salts of our own choice. We haven't compared this nucleus's calculated couplings with measured ones."], "structure": {"cell": {"a": 11.731, "b": 4.185, "c": 11.241}, "sites": [["Y", "4c", 0.0562, 0.25, 0.1277], ["Y", "4c", 0.2252, 0.25, 0.7965], ["Y", "4c", 0.3789, 0.25, 0.0538], ["Ru", "4c", 0.1305, 0.25, 0.3673], ["Ge", "4c", 0.3097, 0.25, 0.4962], ["Ge", "4c", 0.4898, 0.25, 0.8123]], "relaxed_in": "r²SCAN", "starting_structure": "a calculated one from the Alexandria database"}, "values": {"sites": {"Ru": {"isomer_shift_mm_per_s": -0.12, "quadrupole_coupling_mm_per_s": 1.11, "Vzz_1e21_V_per_m2": 14.4, "asymmetry": 0.38, "Vzz_axis": "at 81° to its shortest bond (to Ge)"}}}, "ground_state": {"method": "r²SCAN", "program": "dft", "energy_above_hull_meV_per_atom": 46, "magnetic_order": "none"}, "notes_on_the_results": {"notes": ["By Löwdin's projections, Ru's d orbitals hold 7.53 electrons, and dxy + dx²−y² − (dxz + dyz)/2 − dz² is −0.16, with z along the axis of Vzz. These counts move charge from anions to cations, so they compare only between sites with like neighbours, and to about 0.03 electron. A positive imbalance makes Vzz more positive, but uneven p orbitals, which aren't counted, often outweigh it."]}, "run_times": {"this_property": ["r²SCAN single point with electric field gradients, 2 runs (24 atoms): 26 s (162 k-points) and 46 s (352 k-points) on 16 vCPUs (Intel Xeon).", "r²SCAN single point (24 atoms, 162 k-points): 60 s on 16 vCPUs (Intel Xeon).", "Together these used 35 vCPU-minutes."]}}